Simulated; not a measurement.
{"formula": "Fe2Co3Ni4", "space_group": "C2/m", "property": "magnetic ground state among collinear orders", "method": {"name": "r²SCAN", "program": "dft", "known_error": "On metals of V to Ni other than oxides and halides in our tests, it told rightly whether a magnet has a net moment or is an antiferromagnet in 82 of 96, made strong magnets' net moments 14% too large on average, and gave moments to 13 of 22 that have no magnetic order. Its competing phases and elements may have used any of our builds. Put on one zero, their energies agreed within 0.13 meV per atom in nine of ten, but about one magnetic run in fifty ended in another state."}, "notes": ["The moments are spins alone, and a site's is that within a sphere whose radius is about 0.4 of its atom's shortest bond.", "A label such as Co1 counts that element's sites, in the structure's order.", "Moments that are too large can reverse the polarisation's sign, as they do in iron.", "r²SCAN puts the magnetic metals Cr, Fe and Co too low in energy beside many of their compounds, so one that has been made can seem unstable, most of all where that element is among its competing phases.", "In our tests r²SCAN made most magnetic metals' net moments too large, a few by over half. A weak moment can be several times too large, and even a large one may not be real."], "caution": "Some of these results are doubtful; see the notes after them.", "structure": {"cell": {"a": 10.877, "b": 3.337, "c": 5.7, "beta": 108.19}, "sites": [["Fe", "4i", 0.4439, 0, 0.6712], ["Co", "2a", 0, 0, 0], ["Co", "4i", 0.1168, 0, 0.6731], ["Ni", "4i", 0.2222, 0, 0.3323], ["Ni", "4i", 0.3327, 0, 0.999]], "relaxed_in": "r²SCAN", "starting_structure": "a calculated one from the Alexandria database"}, "values": {"magnetic_order": "ferromagnetic", "kind_of_order_is_decided_in_this_method": true, "net_moment_μB_per_formula_unit": 13.98, "magnetisation_T": 1.66, "site_moments_μB": {"Fe": 3.03, "Co1": 1.89, "Co2": 1.95, "Ni1": 0.76, "Ni2": 0.74}, "spin_polarisation_at_fermi_level_percent": -55, "list_of_orders": [{"order": "parallel spins", "energy_meV_per_magnetic_atom": 0}, {"order": "spins opposed in none of the Co1–Fe pairs at 2.44 Å, none of the Co2–Fe pairs at 2.51 Å, none of the Co1–Co2 pairs at 2.56 Å and all of the Co2–Fe pairs at 3.56 Å", "energy_meV_per_magnetic_atom": 73}, {"order": "spins opposed in all of the Co1–Fe pairs at 2.44 Å, none of the Co2–Fe pairs at 2.51 Å, all of the Co1–Co2 pairs at 2.56 Å and none of the Co2–Fe pairs at 3.56 Å", "energy_meV_per_magnetic_atom": 94}, {"order": "Co opposed to Fe (spins opposed in all of the Co1–Fe pairs at 2.44 Å, all of the Co2–Fe pairs at 2.51 Å, none of the Co1–Co2 pairs at 2.56 Å and all of the Co2–Fe pairs at 3.56 Å) (1.1 to 1.5 μB on Co)", "energy_meV_per_magnetic_atom": 260}]}, "ground_state": {"method": "r²SCAN", "program": "dft", "energy_above_hull_meV_per_atom": 68}, "notes_on_the_results": {"notes": ["By their coarse meshes of k-points, the list's energies can be several meV off.", "The polarisation is averaged over about 0.1 eV, and is negative since it favours the minority spin.", "This is the lowest state found from 29 collinear starts. The list's distances and energies, per Fe or Co or Ni atom, are from rougher runs with fewer k-points, on the structure relaxed from parallel spins. One opposed order ends in a cell of another shape, which differs from this one by a strain of up to 10%, and lies 66 meV per Fe or Co or Ni atom above this state. That isn't a coupling of the spins. The list leaves out further states, from +109 up."]}}